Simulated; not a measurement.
{"formula": "V12ZnGa3", "space_group": "Pmmm", "property": "Bader charges", "method": {"name": "r²SCAN, with Bader's analysis of the density", "program": "our DFT code", "known_error": "In our tests on over 100 crystals, our DFT code's and VASP's mean charges of an element differed by 0.01 e in the median, and by about 0.3 e at most, in perchlorates, where our DFT code's match a calculation with all the electrons."}, "notes": ["A Bader charge is not an oxidation state: in a salt it's usually smaller, and in an alloy it also counts how the atoms share the space.", "Our own script averages the atoms' charges, and gives any maximum of the density on a bond between two like atoms of a non-metal or metalloid to those atoms.", "Electrons between the atoms, as in an electride, count as an atom's unless the density has a maximum there.", "The remaining notes are on the crystal's structure and ground state.", "r²SCAN can give a metal moments that are too large, or that the real one lacks, and can choose the wrong order."], "structure": {"cell": {"a": 4.77, "b": 4.747, "c": 9.516}, "sites": [["V", "2m", 0, 0.2505, 0], ["V", "2n", 0, 0.2504, 0.5], ["V", "2s", 0.5, 0, 0.1233], ["V", "2s", 0.5, 0, 0.3731], ["V", "4x", 0.2507, 0.5, 0.2507], ["Zn", "1f", 0.5, 0.5, 0], ["Ga", "1h", 0.5, 0.5, 0.5], ["Ga", "2q", 0, 0, 0.2505]], "relaxed_in": "r²SCAN", "starting_structure": "a calculated one from the Alexandria database"}, "values": {"mean_charges_e": {"V": 0.39, "Zn": -1.12, "Ga": -1.19}, "mean_basin_volumes_Å3": {"V": 12.3, "Zn": 16.1, "Ga": 17.1}}, "ground_state": {"method": "r²SCAN", "program": "our DFT code", "energy_above_hull_meV_per_atom": 49, "magnetic_order": "ferromagnetic"}, "run_times": {"this_property": ["Our DFT code, r²SCAN single point with Bader charges (16 atoms, 448 k-points, spin-polarised): 1.7 min on 16 vCPUs (AMD EPYC)."]}}